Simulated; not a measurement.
{"formula": "Zr6ZnSn2", "space_group": "P-62m", "property": "optical response and colour of a metal", "method": {"name": "r²SCAN", "program": "dft", "known_error": "In our tests on 21 metals, its reflectance near 633 nm missed the measured one by 4 percentage points in the median, but by 19 to 28 in copper, TiN and AuAl₂, and in an earlier test by 38 in VN."}, "notes": ["The spectrum is that of independent particles, without local fields or spin–orbit coupling. The free electrons' damping isn't calculated, but taken as 0.1 eV. The transitions between bands are smeared by 0.1 eV, and their lifetimes, which would smooth peaks and dips, are left out.", "A reflectance is a flat surface's at normal incidence, and the colour is that of its mirror reflection in daylight. They and ε are means over polarisations. The film is free-standing and has that mean ε, and the sunlight is AM1.5G. The sphere is far smaller than the wavelength, and a value for a range is a mean over photon energy. The dip is the lowest clear local minimum from 390 to 750 nm, and its place is only rough.", "The lowest plasmon is taken as the first energy at which ε₁ rises through zero with an ε₂ under 2, or under 5 if that zero is sharp. The strongest peak of energy loss can lie far higher. Over 8 eV ε₁ often grazes zero, so the plasmon can be many eV wide, and another zero could have counted. Its energy hasn't been tested against measurement."], "values": {"unscreened_plasma_energy_of_free_electrons_eV": 2.88, "least_unscreened_plasma_energy_over_polarisations_eV": 1.94, "polarisation_of_plasmon_and_onset": "along c", "lowest_plasmon_eV": 15.93, "interband_onset_eV": null, "reflectance_percent": {"450 nm": 41, "550 nm": 48, "633 nm": 55, "650 nm": 55}, "permittivity_at_633_nm": {"ε1": -1.8, "ε2": 19}, "dip_in_reflectance": {"wavelength_nm": 440, "reflectance_percent": 41}, "interband_ε2": {"0.5 eV": 46, "0.75 eV": 25, "1 eV": 18, "1.25 eV": 26, "1.5 eV": 32, "2 eV": 18, "3 eV": 15, "5 eV": 7.5}, "plasmonic_quality_−ε1/ε2_at_633_nm": 0.09, "colour_CIELAB": {"L*": 75, "a*": 2, "b*": 6, "C*": 6}, "sunlight_absorbed_by_an_opaque_piece_percent": 47, "daylight_through_a_10_nm_film_percent": 28, "width_of_hyperbolic_range_eV": 0.0, "absorption_of_a_small_sphere_in_water_um2_per_um3": {"400 to 700 nm": 16, "700 to 1350 nm": 4.6}, "mean_interband_ε2_from_800_to_2500_nm": 27}, "structure": {"cell": {"a": 7.788, "c": 3.8}, "sites": [["Zr", "3f", 0.399, 0, 0], ["Zr", "3g", 0.7518, 0, 0.5], ["Zn", "1a", 0, 0, 0], ["Sn", "2d", "1/3", "2/3", 0.5]], "relaxed_in": "r²SCAN", "starting_structure": "a calculated one from the Alexandria database"}, "ground_state": {"method": "r²SCAN", "program": "dft", "energy_above_hull_meV_per_atom": 17, "magnetic_order": "none"}, "notes_on_the_results": {"notes": ["The free electrons' plasma energy is 2.88 eV (1.9 across c and 4.2 along c). The plasmon is given for light polarised along c, where the crystal conducts best. That polarisation's ε₁ first rises through zero at 0.96 eV, but with an ε₂ of 13 that is too damped to count as a plasmon. The lowest zero that is sharp, or has little loss, is the plasmon at 15.93 eV.", "Up to 8 eV, the mean ε₂ of the transitions between bands has local peaks of 32 at 1.5 eV, 15 at 3.1 eV and 9.3 at 7.2 eV. For light polarised along c, the ε₂ of the transitions between bands is already over 1 at 0.3 eV, the lowest energy that is looked at, so no onset is given. A clear window, in which it stays under 1 just above the plasmon, is looked for only where the plasmon lies under 5 eV.", "The absorption of a small sphere of it in water has no strong, clear peak between 0.5 and 5 eV, but rises to 64 μm² per μm³ by 5 eV. The sphere's plasmon needs ε₁ near −3.5 and a small ε₂.", "From 6.49 eV to 7.15 eV, ε₁ is negative for one polarisation and positive for another, and that is the widest of several such stretches. But to count as hyperbolic it has to be larger in size than ε₂ in both, and no such range is 0.05 eV wide. Within that stretch it comes nearest at 6.67 eV, where ε is 0.98 + 6.8i across c and −1.0 + 7.2i along c."]}, "run_times": {"this_property": ["r²SCAN single point with independent-particle optics (9 atoms, 432 k-points, 145 bands, k·p interpolation between the k-points): 1.9 min on 4 vCPUs (AMD EPYC)."]}}